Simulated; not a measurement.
{"formula": "Y4SbAs2P", "space_group": "P2/m", "property": "Mössbauer parameters", "of": {"nucleus": "121Sb"}, "method": {"name": "r²SCAN+rVV10", "program": "dft", "known_error": "In our tests its isomer shifts missed 16 measured ones by 0.5 mm/s on average, and its quadrupole couplings missed 83 measured ones of various elements, three of them Sb's, by 10% in the median."}, "notes": ["The parameters are for atoms at rest. Velocities are for the γ ray of 37.13 keV. The coupling is eQVzz, for the ground level's tabulated quadrupole moment Q of −543 mb (Stone, IAEA, INDC(NDS)-0833, 2021).", "The isomer shift is against InSb, from the density at the nucleus by a straight line that is fitted to the measured shifts of 16 sites. In our tests that line put InSb itself at +0.47 mm/s, and not at zero. How well it ranks similar crystals hasn't been tested.", "Spin–orbit coupling is left out, which can move the gradients at and beside Sb. In our tests it moved some heavy elements' by next to nothing, and Bi's in Bi₂Se₃ by over half.", "Where the asymmetry is near 1, the signs and Vzz's axis say little."], "caution": "Some of these results are doubtful; see the notes after them.", "structure": {"cell": {"a": 7.184, "b": 4.14, "c": 7.202, "beta": 109.41}, "sites": [["Y", "2m", 0.2511, 0, 0.7408], ["Y", "2n", 0.2587, 0.5, 0.2631], ["Sb", "1a", 0, 0, 0], ["As", "1e", 0.5, 0.5, 0], ["As", "1g", 0.5, 0, 0.5], ["P", "1f", 0, 0.5, 0.5]], "relaxed_in": "r²SCAN+rVV10", "starting_structure": "a calculated one from the Alexandria database"}, "values": {"sites": {"Sb": {"isomer_shift_mm_per_s": 1.4, "quadrupole_coupling_mm_per_s": 0.47, "Vzz_1e21_V_per_m2": -1.08, "asymmetry": 0.85, "Vzz_axis": "towards a neighbouring Y"}}}, "ground_state": {"method": "r²SCAN+rVV10", "program": "dft", "energy_above_hull_meV_per_atom": 42, "magnetic_order": "none"}, "notes_on_the_results": {"notes": ["At Sb, a coarser mesh of k-points changes the quadrupole coupling by 0.05 mm/s.", "By Löwdin's projections, Sb's valence shell holds 1.49 s and 3.96 p electrons, of which the p orbital along the axis of Vzz holds 1.33 electrons, and the two across it 1.32 each on average. These counts move charge from anions to cations, so they compare only between sites with like neighbours, and to about 0.03 electron. In our tests an imbalance of under 0.2 electron followed the gradient poorly. In a few test crystals an s electron was worth about −19 mm/s of shift, and a p electron +1."]}, "run_times": {"this_property": ["r²SCAN+rVV10 single point with electric field gradients, 2 runs (8 atoms): 20 s (972 k-points) and 36 s (1,920 k-points) on 16 vCPUs (AMD EPYC).", "r²SCAN+rVV10 single point (8 atoms, 420 k-points): 16 s on 16 vCPUs (AMD EPYC).", "Together these used 19 vCPU-minutes."]}}